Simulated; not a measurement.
{"formula": "Sr2Pd3In", "space_group": "P6_3/mmc", "property": "relaxed structure and formation energy", "method": {"name": "r²SCAN", "program": "dft", "known_error": "On alloys and other crystals with few anions or none in our tests, it missed measured formation enthalpies by 0.05 eV per atom and volumes by 1.5% on average. Its competing phases and elements may have used any of our builds. Put on one zero, their energies agreed within 0.13 meV per atom in nine of ten, but about one magnetic run in fifty ended in another state."}, "notes": ["A learned potential took the relaxation's first steps, and DFT finished it. No distortion of lower symmetry was looked for, except any that an order of spins or orbitals brings, so the crystal may be unstable against one.", "The hull is built from a list of measured and predicted phases of these elements, in the same method. Most of those were relaxed by a learned potential and then loosely by DFT, which in a few left the potential's cell as it was.", "In our tests the cohesive energies of 22 transition metals missed by 0.4 eV per atom on average, and a compound carries its elements' errors in proportion.", "The states at the Fermi level are averaged over about 0.1 eV.", "The formation energy is relative to fcc Sr (ferromagnetic in r²SCAN, unlike the real metal; the moments lower that metal by about 8 meV per Sr atom), fcc Pd (ferromagnetic in r²SCAN, unlike the real metal; the moments lower that metal by about 10 meV per Pd atom) and tetragonal In."], "caution": "Some of these results are doubtful; see the notes after them.", "structure": {"cell": {"a": 5.848, "c": 8.87}, "sites": [["Sr", "4f", "1/3", "2/3", 0.0653], ["Pd", "6h", 0.8297, 0.6594, 0.25], ["In", "2a", 0, 0, 0]], "relaxed_in": "r²SCAN", "before_relaxation": {"source": "a calculated one from the Alexandria database", "space_group": "P6_3/mmc", "cell": {"a": 5.899, "c": 8.931}, "sites": [["Sr", "4f", "1/3", "2/3", 0.065], ["Pd", "6h", 0.829, 0.658, 0.25], ["In", "2a", 0, 0, 0]]}}, "values": {"formation_energy_eV_per_atom": -0.653, "energy_above_hull_meV_per_atom": 45, "cohesive_energy_eV_per_atom": 3.7, "band_gap_eV": 0.0, "states_at_fermi_level_per_eV_per_atom": 0.49, "unenhanced_sommerfeld_coefficient_mJ_per_K2_per_mol_of_atoms": 1.15, "density_g_per_cm3": 7.7, "volume_Å3_per_atom": 21.89, "magnetic_order": "none", "dimensions_of_bonding": 3, "is_polar": false, "nearest_neighbours_Å": {"Pd–In": 2.81, "Sr–Pd": 3.25}, "neighbours": {"Sr": "9 Pd (3 at 3.25 and 6 at 3.35 Å), 4 Sr (1 at 3.28 and 3 at 3.57 Å) and 3 In at 3.43 Å", "Pd": "2 In at 2.81 Å, 4 Pd (2 at 2.86 and 2 at 2.99 Å) and 6 Sr (2 at 3.25 and 4 at 3.35 Å) [icosahedron]", "In": "6 Pd at 2.81 Å and 6 Sr at 3.43 Å [icosahedron]"}, "lowest_mixture_of_other_formulas": [{"formula": "Sr2Pd2In", "space_group": "C2/c", "share_of_atoms": 0.5, "formation_energy_eV_per_atom": -0.71, "structure_is_from": "the Materials Project"}, {"formula": "SrPd2", "space_group": "Fd-3m", "share_of_atoms": 0.3, "formation_energy_eV_per_atom": -0.661, "structure_is_from": "the Materials Project"}, {"formula": "SrPd3In2", "space_group": "P6mm", "share_of_atoms": 0.2, "formation_energy_eV_per_atom": -0.719, "structure_is_from": "our own calculations"}], "energy_above_that_mixture_meV_per_atom": 45}, "notes_on_the_results": {"notes": ["Another structure of this formula, one from Alexandria in space group R-3m, lies 25 meV per atom below the crystal. That structure has a formation energy of −0.677 eV per atom and 21.9 Å³ per atom, and is listed with 6 atoms in its primitive cell. On its own mesh of k-points, that structure's gap is zero in r²SCAN.", "No lower state came from starting with parallel spins."]}, "run_times": {"relaxation_and_ground_state": ["The learned potential PET-MAD, first guess at the structure, which DFT may not use (12 atoms): 18 s on 4 vCPUs (AMD EPYC).", "r²SCAN single point, 5 runs (12 atoms): from 13 s (48 k-points, spin-polarised) to 33 s (144 k-points, spin-polarised, light settings) on 4 vCPUs (Intel Xeon), summing to 1.9 min.", "r²SCAN relaxation, 2 runs (12 atoms): 7 s (245 k-points, 6 steps) and 13 s (486 k-points, 4 steps) on 16 vCPUs (AMD EPYC).", "r²SCAN single point with band energies (12 atoms, 245 k-points, bands at 100 k-points): 18 s on 16 vCPUs (Intel Xeon).", "Together these used 19 vCPU-minutes."]}}